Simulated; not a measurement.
{"formula": "IrPSe", "space_group": "P2_1/c", "property": "electric field gradients and quadrupole couplings", "method": {"name": "r²SCAN", "program": "dft", "known_error": "These runs use's own PAW data, which differ from the ground state's."}, "notes": ["The gradients are for atoms at rest. Vzz is the tensor's principal value of largest size. A coupling is the size of eQVzz/h, for the isotope's tabulated quadrupole moment Q (Stone, IAEA, INDC(NDS)-0833, 2021).", "Spin–orbit coupling is left out, which can move the gradients at and beside Ir. In our tests it moved some heavy elements' by next to nothing, and Bi's in Bi₂Se₃ by over half.", "The remaining notes are on the crystal's structure and ground state.", "The gap in r²SCAN is typically 20 to 30% too narrow, by our tests."], "caution": "The crystal's structure or ground state is in some doubt; see the notes after the results.", "values": {"sites": {"Ir": {"Vzz_1e21_V_per_m2": 9.24, "asymmetry": 0.33, "Vzz_axis": "at 47° to its shortest bond (to P)", "isotope": "191Ir", "quadrupole_coupling_size_MHz": 182, "highest_NQR_line_MHz": 92.8}, "P": {"Vzz_1e21_V_per_m2": 10.6, "asymmetry": 0.03}, "Se": {"Vzz_1e21_V_per_m2": 14.8, "asymmetry": 0.55}}}, "structure": {"cell": {"a": 6.046, "b": 5.83, "c": 5.977, "beta": 102.89}, "sites": [["Ir", "4e", 0.2326, 0.0165, 0.2446], ["P", "4e", 0.1374, 0.1208, 0.8589], ["Se", "4e", 0.3442, 0.6187, 0.1601]], "relaxed_in": "r²SCAN", "starting_structure": "a calculated one from the Alexandria database"}, "ground_state": {"method": "r²SCAN", "program": "dft", "energy_above_hull_meV_per_atom": 27, "magnetic_order": "none"}, "notes_on_the_results": {"notes": ["By Löwdin's projections in the DFT code, Ir's d orbitals hold 7.98 electrons, and dxy + dx²−y² − (dxz + dyz)/2 − dz² is −0.05, with z along the axis of Vzz. These counts move charge from anions to cations, so they compare only between sites with like neighbours, and to about 0.03 electron. A positive imbalance makes Vzz more positive, but uneven p orbitals, which aren't counted, often outweigh it.", "The gradient at Ir is less sure than the known error says.", "The remaining notes are on the crystal's structure and ground state.", "The crystal lies 27 meV per atom above another structure of this formula, one from our own calculations in space group Pca2_1."]}, "run_times": {"this_property": ["r²SCAN single point with electric field gradients (12 atoms, 200 k-points): 16 s on 4 vCPUs (Intel Xeon).", "r²SCAN single point (12 atoms, 200 k-points): 58 s on 4 vCPUs (Intel Xeon).", "Together these used 4.9 vCPU-minutes."]}}